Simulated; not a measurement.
{"what": "The least recoil energy that knocks HCl off a surface, as in sputtering and in the ion step of plasma atomic layer etching", "surface": "bare monoclinic HfO₂(-111), then modified (added HCl: 14 in the cell, or 10.7 per nm²)", "kick": "It's given to the group HCl, led by its Cl, along the outward normal.", "series": "Other records change the material, its ending, the modifier, its coverage, the kicked atoms or the angle.", "method": "Born–Oppenheimer molecular dynamics in plane-wave PAW DFT, with r²SCAN in VASP, a cutoff of 400 eV and no dipole correction. It has Γ alone, Gaussian smearing of 0.08 eV, whose free energy it follows, and the PAW files Cl, H, Hf_pv and O.", "search": "The kicked atoms are given one common velocity, and the rest start still, at 0 K. Velocity Verlet moves them on VASP's forces, with no thermostat and a time step that keeps each move under about 0.1 Å. As bonds stretch, the electrons are solved again from spin-polarised starts, and a lower state is taken. A trial near the threshold then goes back to about where that state became the lower. The energy that it still gains is added to the outward motion of the kicked atoms and their ligands. A trial ends once the leading atom has turned back, or has come clear, with whatever it carries, by 2.5 Å more than the covalent radii's sum and at least 4 Å, or by 0.8 Å less once it's over the whole slab and pulled by under 0.2 eV/Å. One that does neither in 1.6 ps or 700 steps, or that nears the slab's next image, counts as not leaving. One that is clear counts as leaving if it has energy to spare. That is its kinetic energy along the normal, less the binding that remains and the numerical drift of the total energy, of which a hot molecule, or one with atoms that weren't kicked, is charged only its rise's share. The binding comes from the slab and the fragment calculated apart, each neutral and as it stands. Kicks are tried until one that takes it off and one that doesn't lie within 6%. That assumes that a stronger kick never does less, which can fail where the atom runs into others or can take them with it. Where that seemed likely, a weaker kick was tried too.", "limits": "This is one site and one direction, and counts only the first flight. What leaves is taken to be neutral, and the electrons stay in their lowest state that was found. Their total spin is free to change, which a real flight may be too quick for, and would then cost more. There are no vibrations, which would spread the threshold, and no spin–orbit coupling, which would lower it for a heavy open-shell atom. It isn't the ion energy at which sputtering begins, since an ion passes on only part of its energy, and that has to be turned outwards.", "check_against_measurements": "Three thresholds in r²SCAN were checked against electron-beam damage. A threshold's largest part is the energy to free an atom, which was checked by 24 elements' cohesive energies, without zero-point or spin–orbit terms. In r²SCAN those are a mean of 0.36 eV (6%) off, and the differences between elements 0.51 eV (25%), of which 94% have the right sign. The three thresholds meet the marks that were set beforehand, and those differences miss theirs, of 20%. Neither check has a surface of this sort, so it's unchecked.", "slab": "Hf₃₆Cl₁₄H₁₄O₇₂, over 131 Å². The slab was cut from the bulk crystal, with 3 trilayers, of which the lowest is held. Its back is bare and relaxed. The modified layer is the lowest, in r²SCAN+rVV10 in our DFT code, of those that learned potentials proposed after 9,160 trial structures. A plasma leaves a layer that is less ordered, and often thicker. Its lattice is r²SCAN+rVV10's, from our DFT code. Its free atoms were relaxed in r²SCAN in VASP, to a largest force of 0.04 eV/Å.", "threshold_in_r²SCAN": {"eV": 0.408, "between_eV": [0.4077, 0.4301], "found": "where the spare energy vanishes, by interpolation", "the_Cl_leaves_just_above_it_as": "HCl", "ratio_to_the_frozen_removal_energy": 1.02}, "the_kicked_atoms": {"about": "In r²SCAN, before the kick. Bonds are judged by distance, up to 1.25 times the covalent radii's sum, but none is counted between a compound's cations, and only one for an H on a non-metal. Bader's charges scatter by about 0.1 e between like atoms.", "kicked_mass_Da": 36.5, "depth_of_the_Cl_under_the_highest_atom_Å": 2.95, "bonds_to_the_rest_Å": "none", "bonds_within_the_group_Å": {"Cl–H": [1.3]}, "nearest_contact": "H–Cl, at 2.33 Å. With no bond by that rule, it may still be held by its charge or by hydrogen bonds.", "Bader_charges_e": {"the_kicked_Cl": -0.41, "the_whole_group": -0.02}, "the_slab's_gap_on_these_k_points_eV": 3.98}, "frozen_removal_energy": {"about": "The energy to take the kicked atoms far away with every atom frozen, theirs and the slab's, as single points on the r²SCAN structure. The slab and the free atoms are each neutral, and each the lowest that a few starting spins led to. The other methods start from r²SCAN's electronic states, and only rVV10 has long-range dispersion. Nothing relaxes, so it's more than a desorption energy.", "eV": {"r²SCAN": 0.4, "r²SCAN+rVV10": 0.57, "PBEsol": 0.37, "RPBE": 0.09, "HSE06": 0.28}, "the_methods": "agree that it costs energy", "spread_eV": 0.48, "spread_%_of_r²SCAN's": 119.0, "moments_in_r²SCAN_μB": {"free HCl": 0, "the slab that is left": 0.0}}, "trials_in_r²SCAN": [{"kick_eV": 0.4077, "outcome": "HCl comes clear, but would fall back", "after_fs": 466, "steps_calculated": 311, "highest_rise_of_the_group's_centre_Å": 4.78, "kinetic_energy_along_the_normal_eV": 0.1, "binding_that_remains_eV": 0.08, "spare_eV": 0.0, "drift_of_the_total_energy_%_of_the_kick": 4.7}, {"kick_eV": 0.4301, "outcome": "HCl leaves", "after_fs": 420, "steps_calculated": 280, "highest_rise_of_the_group's_centre_Å": 4.62, "kinetic_energy_along_the_normal_eV": 0.12, "binding_that_remains_eV": 0.08, "spare_eV": 0.03, "drift_of_the_total_energy_%_of_the_kick": 5.0}, {"kick_eV": 0.516, "outcome": "HCl leaves", "after_fs": 366, "steps_calculated": 244, "highest_rise_of_the_group's_centre_Å": 4.74, "binding_that_remains_eV": 0.06, "spare_eV": 0.12, "drift_of_the_total_energy_%_of_the_kick": 3.9}, {"kick_eV": 0.86, "outcome": "HCl leaves", "after_fs": 246, "steps_calculated": 164, "highest_rise_of_the_group's_centre_Å": 4.65, "kinetic_energy_along_the_normal_eV": 0.56, "binding_that_remains_eV": 0.06, "spare_eV": 0.49, "drift_of_the_total_energy_%_of_the_kick": 2.8}], "the_slowest_flight_that_left": {"about": "In r²SCAN, after the kick of 0.4301 eV. The rise, the kinetic energy and the pull are along the normal, for the centre of mass of the kicked atoms with any ligands that hung on them, less any that have broken away. Their moment is that within the PAW spheres, which hold only part of it.", "columns": ["fs", "rise_Å", "kinetic_energy_eV", "the_cell's_potential_energy_eV", "pull_back_eV_per_Å", "moment_μB"], "rows": [[34.3, 0.51, 0.4, 0.03, 0.12, 0.0], [70.3, 1.01, 0.34, 0.08, 0.09, 0.0], [107.8, 1.5, 0.3, 0.12, 0.09, 0.0], [149.8, 2.01, 0.26, 0.17, 0.07, 0.0], [194.8, 2.52, 0.22, 0.2, 0.06, 0.0], [241.3, 3.0, 0.19, 0.23, 0.06, 0.0], [292.3, 3.5, 0.17, 0.24, 0.05, 0.0], [347.8, 4.01, 0.15, 0.26, 0.04, 0.0], [406.3, 4.51, 0.13, 0.27, 0.03, 0.0]], "hardest_pull_eV_per_Å": 0.12, "at_a_rise_of_Å": 0.6, "as_HCl_comes_clear": {"angle_from_the_normal_deg": 29, "kinetic_energy_of_its_sideways_motion_eV": 0.04, "kinetic_energy_of_its_rotation_and_vibration_eV": 0.0, "kinetic_energy_of_the_slab_eV": 0.01, "largest_move_of_an_atom_of_the_slab_Å": 0.22}}, "tests_of_the_method": {"The frozen removal energy in r²SCAN on a shifted 2×2 mesh": {"eV": 0.4, "difference_eV": 0.0, "difference_%": 0.0}}, "structure": {"about": "In Å, with atoms counted from 0.", "cell": [[11.87, 0.0, 0.0], [-4.945, 11.033, 0.0], [0.0, 0.0, 28.6]], "symbols": ["O", "O", "O", "O", "O", "O", "O", "O", "O", "Hf", "Hf", "Hf", "O", "O", "O", "Hf", "Hf", "Hf", "Hf", "Hf", "Hf", "O", "O", "O", "Hf", "Hf", "Hf", "O", "O", "O", "O", "O", "O", "O", "O", "O", "O", "O", "O", "Hf", "O", "Hf", "Hf", "O", "Hf", "O", "O", "O", "O", "O", "O", "Hf", "O", "Hf", "Hf", "O", "Hf", "O", "O", "O", "H", "Cl", "O", "O", "O", "Hf", "O", "Hf", "Hf", "O", "Hf", "O", "O", "O", "O", "O", "O", "Hf", "O", "Hf", "Hf", "O", "Hf", "O", "O", "O", "O", "O", "O", "Hf", "O", "Hf", "Hf", "O", "Hf", "O", "O", "O", "O", "O", "O", "Hf", "O", "Hf", "Hf", "O", "Hf", "O", "O", "O", "Cl", "H", "H", "H", "H", "Cl", "Cl", "Cl", "H", "Cl", "Cl", "Cl", "H", "Cl", "Cl", "Cl", "Cl", "H", "H", "H", "H", "H", "Cl", "Cl", "H", "H"], "positions": [[-3.286, 10.529, 2.0], [2.319, 6.852, 2.0], [7.924, 3.174, 2.0], [4.985, 4.093, 2.448], [10.59, 0.416, 2.448], [-0.62, 7.771, 2.448], [4.385, 0.5, 2.553], [5.045, 7.855, 2.553], [-1.22, 4.177, 2.553], [-1.768, 9.662, 2.904], [3.837, 5.984, 2.904], [9.442, 2.306, 2.904], [2.559, 4.306, 2.949], [8.164, 0.628, 2.949], [-3.046, 7.983, 2.949], [3.79, 2.556, 3.16], [4.451, 9.911, 3.16], [-1.815, 6.234, 3.16], [0.645, 3.773, 3.445], [6.25, 0.095, 3.445], [6.91, 7.45, 3.445], [1.771, 1.988, 3.136], [2.431, 9.343, 3.136], [8.036, 5.665, 3.136], [0.579, 0.316, 3.425], [1.239, 7.671, 3.425], [6.844, 3.994, 3.425], [5.826, 2.098, 3.943], [6.486, 9.454, 3.943], [0.221, 5.776, 3.943], [0.09, 9.564, 4.154], [5.695, 5.886, 4.154], [-0.571, 2.208, 4.154], [-2.697, 10.416, 4.492], [2.908, 6.738, 4.492], [8.513, 3.06, 4.492], [3.723, 2.885, 5.13], [1.035, 3.849, 5.496], [0.233, 0.267, 5.712], [5.486, 2.028, 6.059], [4.216, 0.424, 6.241], [0.368, 9.619, 6.279], [-2.675, 10.866, 6.471], [-1.559, 9.048, 6.562], [2.792, 3.777, 6.75], [1.724, 1.837, 7.05], [1.647, 5.614, 7.259], [4.474, 2.905, 7.628], [0.426, 10.017, 8.373], [-2.369, 11.022, 8.665], [2.376, 3.673, 8.858], [1.374, 1.735, 9.166], [0.201, 0.1, 9.432], [2.025, 5.69, 9.378], [4.516, 3.301, 9.666], [5.57, 1.43, 9.672], [-0.661, 10.867, 9.945], [-1.603, 8.96, 9.899], [3.149, 1.719, 10.356], [-4.789, 4.428, 14.032], [-3.93, 4.041, 13.675], [4.448, 3.593, 12.232], [9.335, -0.787, 5.125], [6.624, 0.164, 5.493], [5.832, -3.402, 5.728], [11.083, -1.648, 6.04], [9.835, -3.265, 6.219], [5.995, 5.912, 6.237], [2.928, 7.187, 6.439], [4.049, 5.366, 6.545], [8.384, 0.103, 6.758], [7.362, -1.837, 7.007], [7.218, 1.876, 7.261], [10.079, -0.814, 7.607], [6.109, 6.293, 8.276], [3.262, 7.343, 8.56], [8.062, -0.038, 8.889], [7.032, -1.959, 9.104], [5.84, -3.556, 9.42], [7.571, 2.01, 9.498], [10.135, -0.49, 9.649], [11.232, -2.304, 9.571], [5.028, 7.117, 9.677], [4.034, 5.324, 9.841], [8.786, -2.197, 10.411], [1.2, -1.774, 11.508], [14.957, -4.455, 5.127], [12.245, -3.514, 5.498], [11.435, -7.096, 5.739], [16.681, -5.329, 6.058], [15.432, -6.944, 6.208], [11.582, 2.245, 6.215], [8.539, 3.477, 6.495], [9.658, 1.665, 6.541], [14.008, -3.584, 6.739], [13.028, -5.541, 6.996], [12.86, -1.735, 7.244], [15.71, -4.469, 7.638], [11.592, 2.637, 8.277], [8.718, 3.555, 8.59], [13.61, -3.712, 8.817], [12.76, -5.728, 9.11], [11.396, -7.195, 9.527], [13.206, -1.713, 9.378], [15.686, -4.054, 9.678], [16.899, -5.84, 9.808], [10.66, 6.267, 14.626], [9.645, 1.492, 9.97], [14.326, -5.478, 10.429], [7.107, -5.43, 11.546], [3.775, 7.701, 13.639], [-9.168, 7.039, 13.957], [-4.563, 5.425, 14.142], [16.715, -6.639, 10.338], [14.501, -5.939, 11.285], [6.603, 6.286, 11.356], [-1.429, 10.868, 12.368], [0.456, 2.575, 11.303], [3.055, 1.757, 11.334], [1.316, 9.932, 11.297], [12.958, 5.429, 14.435], [11.307, 8.345, 15.458], [1.973, -1.445, 12.036], [10.201, 5.124, 16.59], [10.419, -0.529, 12.154], [8.316, 7.052, 14.328], [9.929, 4.276, 13.194], [10.105, 1.947, 10.699], [8.76, -1.997, 11.37], [0.355, -1.488, 11.942], [6.404, -5.388, 12.232], [7.868, -5.931, 11.93], [7.607, 2.179, 11.901], [11.218, 7.246, 12.206], [-5.527, 4.255, 13.395], [10.744, 2.838, 8.713]], "held_atoms": [0, 1, 2, 3, 4, 5, 6, 7, 8, 9, 10, 11, 12, 13, 14, 15, 16, 17, 18, 19, 20, 21, 22, 23, 24, 25, 26, 27, 28, 29, 30, 31, 32, 33, 34, 35], "kicked_atoms": [110, 111], "direction_of_the_kick": [0, 0, 1], "moves_of_over_0.2_Å_by_the_end_of_the_trial_at_0.4301_eV": {"Cl 110": [-0.61, -0.56, 4.65], "H 111": [-0.62, 0.09, 3.65], "Cl 120": [-0.08, -0.19, -0.04], "Cl 121": [0.06, -0.15, 0.16]}}, "run_times": ["r²SCAN relaxation in VASP (136 atoms): 726 s on 32 vCPUs (Intel Xeon).", "single point in VASP (r²SCAN), 8 runs (134 to 136 atoms): 100 to 537 s each on 32 vCPUs (AMD EPYC, Intel Xeon).", "single points of a free atom or molecule in VASP, in several spin states (r²SCAN), 5 runs (2 atoms): 42 to 95 s each on 16 vCPUs (AMD EPYC, Intel Xeon).", "a leg of a r²SCAN trajectory in VASP, 9 runs (136 atoms): 659 to 4,562 s each on 32 vCPUs (AMD EPYC, Intel Xeon).", "single points in VASP (r²SCAN, r²SCAN+rVV10, PBEsol, RPBE), 2 runs (134 to 136 atoms): 301 to 409 s each on 32 vCPUs (AMD EPYC, Intel Xeon).", "single points of a free atom or molecule in VASP, in several spin states (r²SCAN, r²SCAN+rVV10, PBEsol, RPBE) (2 atoms): 80 s on 16 vCPUs (AMD EPYC).", "r²SCAN single point in VASP, with Bader's charges by critic2 (136 atoms): 193 s on 32 vCPUs (AMD EPYC).", "single points in VASP (r²SCAN, HSE06), 2 runs (134 to 136 atoms): 1,159 to 1,724 s each on 32 vCPUs (Intel Xeon).", "single points of a free atom or molecule in VASP, in several spin states (r²SCAN, HSE06) (2 atoms): 60 s on 16 vCPUs (AMD EPYC)."]}